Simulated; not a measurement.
{"formula": "Co3(SeO3)3·H2O", "space_group": "P-1", "property": "orbital make-up of the electronic states", "method": {"name": "r²SCAN+U (U = 2.3 eV on Co), with Löwdin's projections of the states", "program": "our DFT code", "known_error": "In our tests on eleven compounds of Cr to Ni, VASP's U, which acts on other orbitals than our DFT code's, gave the d states 1 to 9 points more of the valence edge, in one made the lowest empty state another band's, and moved the d states' centre up by up to 0.4 eV and the anion's p down by up to 0.6 in the five where those were compared, while another choice of orbitals often changes a share by 10 to 60% of itself."}, "notes": ["Our DFT code projects the states on free atoms' orbitals, made orthogonal by Löwdin's method, and our own script averages over energy, so counts and shares are approximate.", "A shell's centre is the mean energy of the middle 80% of its filled states, over all its element's atoms, and its marks are the means around their 10% and 90% points. Its count includes its share of the bonds, so a formally empty shell has one too.", "What a shell has below the lowest energy that is counted, as in the 2s bands of N, O and F, is left out, so its count can be short.", "Energies are from the valence-band top, and states are counted down to −12 eV. A shell may have gaps between its marks, so its centre is a mean and needn't be a level. Weight in a distant band can pull a mark far out, and the centre too.", "The U lowers the filled states of the shell that it acts on and raises the empty ones, so these figures depend on its size.", "The shares of the highest filled and the lowest empty state are means over any states that are degenerate with them. Those within 0.3 eV can differ, since a flatter band nearby can outweigh that state.", "The rest of the states lies in shells that aren't named, such as most elements' outer s, or in no orbital, as between the atoms. Most metals' empty p shells aren't projected on, so their neighbours' counts and shares take in part of that weight.", "These states are calculated without spin–orbit coupling, which would split Se 4p.", "The remaining notes are on the crystal's structure and ground state.", "In our tests on oxides, the gap in r²SCAN with a U missed measured ones by 0.5 eV on average, and was about as often too wide as too narrow.", "r²SCAN+U can choose the wrong magnetic order, or give one to a crystal that really has none."], "caution": "The crystal's structure or ground state is in some doubt; see the notes after the results.", "values": {"filled_shells": {"Co 3d": {"electrons_per_atom": 7.2, "centre_eV": -2.49, "lower_mark_eV": -5.3, "upper_mark_eV": -0.3}, "H 1s": {"electrons_per_atom": 0.4, "centre_eV": -7.77, "lower_mark_eV": -8.6, "upper_mark_eV": -4.5}, "Se 4p": {"electrons_per_atom": 2.1, "centre_eV": -5.35, "lower_mark_eV": -7.1, "upper_mark_eV": -1.7}, "O 2p": {"electrons_per_atom": 5.0, "centre_eV": -3.59, "lower_mark_eV": -7.1, "upper_mark_eV": -1.1}}, "shares_within_0.3_eV_of_the_valence_band_top_percent": {"Co 3d": 62, "O 2p": 32, "Se 4p": 3, "the rest": 3}, "shares_within_0.3_eV_of_the_conduction_band_bottom_percent": {"Co 3d": 84, "Se 4p": 8, "O 2p": 5, "the rest": 4}, "shares_of_the_highest_filled_state_percent": {"Co 3d": 59, "O 2p": 34, "Se 4p": 4, "the rest": 4}, "shares_of_the_lowest_empty_state_percent": {"Co 3d": 79, "Se 4p": 11, "O 2p": 4, "the rest": 5}}, "structure": {"cell": {"a": 8.121, "b": 8.27, "c": 8.54, "alpha": 69.28, "beta": 62.95, "gamma": 67.54}, "sites": [["Co", "1a", 0, 0, 0], ["Co", "1h", 0.5, 0.5, 0.5], ["Co", "2i", 0.1538, 0.5368, 0.2978], ["Co", "2i", 0.2168, 0.3559, 0.8896], ["H", "2i", 0.4455, 0.3084, 0.0999], ["H", "2i", 0.4612, 0.6238, 0.814], ["Se", "2i", 0.0675, 0.7324, 0.7375], ["Se", "2i", 0.2966, 0.1694, 0.5629], ["Se", "2i", 0.3248, 0.8283, 0.2007], ["O", "2i", 0.0354, 0.4457, 0.1735], ["O", "2i", 0.0463, 0.195, 0.065], ["O", "2i", 0.0976, 0.3269, 0.5269], ["O", "2i", 0.1968, 0.7861, 0.1138], ["O", "2i", 0.2091, 0.0203, 0.7475], ["O", "2i", 0.2884, 0.6027, 0.7427], ["O", "2i", 0.3102, 0.6395, 0.3731], ["O", "2i", 0.3661, 0.2886, 0.6425], ["O", "2i", 0.4181, 0.3721, 0.1913], ["O", "2i", 0.4487, 0.2259, 0.9538]], "relaxed_in": "r²SCAN+U (U = 2.3 eV on Co)", "starting_structure": "a measured one from the Crystallography Open Database"}, "ground_state": {"method": "r²SCAN+U", "program": "our DFT code", "energy_above_hull_meV_per_atom": 0, "magnetic_order": "antiferromagnetic"}, "notes_on_the_results": {"notes": ["The remaining notes are on the crystal's structure and ground state.", "The electrons with a U may settle in several states, and this is the lowest that a search found in this cell."]}, "run_times": {"this_property": ["Our DFT code, r²SCAN+U single point with density of states (72 atoms, 3×3×3 k-mesh, 210-point k-mesh for the density of states, spin-polarised): 15 min on 16 vCPUs (AMD EPYC)."]}}